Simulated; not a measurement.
{"formula": "C2H8Br2N2Zn", "space_group": "Ima2", "property": "electric field gradients and quadrupole couplings", "method": {"name": "r²SCAN+rVV10", "program": "dft", "known_error": "In our tests on 74 crystals, 83 quadrupole couplings of various elements lay typically 10% from the measured ones, and within 25% four times in five, though small ones can be far off."}, "notes": ["The gradients are for atoms at rest. Vzz is the tensor's principal value of largest size. A coupling is the size of eQVzz/h, for the isotope's tabulated quadrupole moment Q (Stone, IAEA, INDC(NDS)-0833, 2021). A site's number counts its element's sites in the structure's order.", "Our tests had no ²H, and no ¹⁴N in a molecule. Where water or a CH₃, NH₃ or NH₄ group turns, a measured coupling is an average, and can be far smaller.", "The remaining notes are on the crystal's structure and ground state.", "The gap in r²SCAN+rVV10 is typically 20 to 30% too narrow, by our tests."], "structure": {"cell": {"a": 19.025, "b": 7.13, "c": 9.848}, "sites": [["N", "8c", 0.0787, 0.1131, 0], ["N", "8c", 0.1678, 0.5864, 0.0394], ["H", "8c", 0.0438, 0.1081, 0.4896], ["H", "8c", 0.0663, 0.0953, 0.1001], ["H", "8c", 0.1077, 0.169, 0.3681], ["H", "8c", 0.1244, 0.0406, 0.9834], ["H", "8c", 0.1244, 0.6662, 0.0583], ["H", "8c", 0.1347, 0.1232, 0.6731], ["H", "8c", 0.1803, 0.6023, 0.939], ["H", "8c", 0.1974, 0.1965, 0.5535], ["Zn", "4a", 0, 0, 0.8855], ["Zn", "4b", 0.25, 0.68, 0.1544], ["C", "8c", 0.0926, 0.1854, 0.4745], ["C", "8c", 0.1502, 0.1117, 0.5665], ["Br", "4b", 0.25, -0.0048, 0.8642], ["Br", "4b", 0.25, 0.5027, 0.7292], ["Br", "8c", 0.046, 0.753, 0.2526]], "relaxed_in": "r²SCAN+rVV10", "starting_structure": "a measured one from the Crystallography Open Database"}, "values": {"sites": {"N1": {"Vzz_1e21_V_per_m2": -5.56, "asymmetry": 0.36, "isotope": "14N", "quadrupole_coupling_size_MHz": 2.75, "highest_NQR_line_MHz": 2.31}, "N2": {"Vzz_1e21_V_per_m2": -5.72, "asymmetry": 0.45, "isotope": "14N", "quadrupole_coupling_size_MHz": 2.83, "highest_NQR_line_MHz": 2.44}, "H1": {"Vzz_1e21_V_per_m2": 2.72, "asymmetry": 0.07, "isotope": "2H", "quadrupole_coupling_size_MHz": 0.188, "highest_NQR_line_MHz": 0.145}, "H2": {"Vzz_1e21_V_per_m2": 3.34, "asymmetry": 0.08, "isotope": "2H", "quadrupole_coupling_size_MHz": 0.231, "highest_NQR_line_MHz": 0.178}, "H3": {"Vzz_1e21_V_per_m2": 2.7, "asymmetry": 0.07, "isotope": "2H", "quadrupole_coupling_size_MHz": 0.186, "highest_NQR_line_MHz": 0.143}, "H4": {"Vzz_1e21_V_per_m2": 3.24, "asymmetry": 0.09, "isotope": "2H", "quadrupole_coupling_size_MHz": 0.224, "highest_NQR_line_MHz": 0.173}, "H5": {"Vzz_1e21_V_per_m2": 3.37, "asymmetry": 0.09, "isotope": "2H", "quadrupole_coupling_size_MHz": 0.233, "highest_NQR_line_MHz": 0.18}, "H6": {"Vzz_1e21_V_per_m2": 2.7, "asymmetry": 0.07, "isotope": "2H", "quadrupole_coupling_size_MHz": 0.187, "highest_NQR_line_MHz": 0.143}, "H7": {"Vzz_1e21_V_per_m2": 3.22, "asymmetry": 0.08, "isotope": "2H", "quadrupole_coupling_size_MHz": 0.222, "highest_NQR_line_MHz": 0.171}, "H8": {"Vzz_1e21_V_per_m2": 2.7, "asymmetry": 0.09, "isotope": "2H", "quadrupole_coupling_size_MHz": 0.187, "highest_NQR_line_MHz": 0.144}, "Zn1": {"Vzz_1e21_V_per_m2": -3.66, "asymmetry": 0.41, "isotope": "67Zn", "quadrupole_coupling_size_MHz": 10.8, "highest_NQR_line_MHz": 3.14}, "Zn2": {"Vzz_1e21_V_per_m2": 3.92, "asymmetry": 0.31, "isotope": "67Zn", "quadrupole_coupling_size_MHz": 11.6, "highest_NQR_line_MHz": 3.41}, "C1": {"Vzz_1e21_V_per_m2": 3.12, "asymmetry": 0.2}, "C2": {"Vzz_1e21_V_per_m2": 2.88, "asymmetry": 0.3}, "Br1": {"Vzz_1e21_V_per_m2": 18.3, "asymmetry": 0.43, "Vzz_axis": "towards a neighbouring Zn", "isotope": "79Br", "quadrupole_coupling_size_MHz": 137, "highest_NQR_line_MHz": 70.4}, "Br2": {"Vzz_1e21_V_per_m2": 21.5, "asymmetry": 0.16, "Vzz_axis": "towards a neighbouring Zn", "isotope": "79Br", "quadrupole_coupling_size_MHz": 161, "highest_NQR_line_MHz": 80.7}, "Br3": {"Vzz_1e21_V_per_m2": 22.5, "asymmetry": 0.16, "Vzz_axis": "towards a neighbouring Zn", "isotope": "79Br", "quadrupole_coupling_size_MHz": 168, "highest_NQR_line_MHz": 84.4}}}, "ground_state": {"method": "r²SCAN+rVV10", "program": "dft", "energy_above_hull_meV_per_atom": 73, "magnetic_order": "none"}, "notes_on_the_results": {"notes": ["By Löwdin's projections, Br1's p orbital along the axis of Vzz holds 1.81 electrons, and the two across it 1.94 each on average; Br2's p orbital along the axis of Vzz holds 1.78 electrons, and the two across it 1.94 each on average; Br3's p orbital along the axis of Vzz holds 1.80 electrons, and the two across it 1.95 each on average. These counts move charge from anions to cations, so they compare only between sites with like neighbours, and to about 0.03 electron. In our tests an imbalance of under 0.2 electron followed the gradient poorly."]}, "run_times": {"this_property": ["r²SCAN+rVV10 single point with electric field gradients (60 atoms, 72 k-points): 38 s on 16 vCPUs (AMD EPYC).", "r²SCAN+rVV10 single point (60 atoms, 72 k-points): 49 s on 16 vCPUs (AMD EPYC).", "Together these used 23 vCPU-minutes."]}}